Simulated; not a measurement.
{"series": "the Al 2p line of Al that is bonded to three O and one Pt at an interface, from that of the amorphous Al₂O₃ there, by the stack", "what_changes": "the stack, and the atom's own place and strain", "about": "These values are gathered from the members' own records, and the series may have further members that aren't given here. A pair of members is compared in the methods that have both. The methods disagree on it if two put it in opposite orders, each by more than any stated margin, and it's otherwise too close to tell if one is within that margin. Signs are counted likewise. A percentage is null where the mean size is within the margin. Agreement between methods doesn't show that they're right.", "quantities": [{"quantity": "its shift, in eV", "methods_and_checks": ["XPS binding energies by ΔSCF in VASP 6.6.1, with plane waves to 420 eV and PAW potentials, in the meta-GGA r²SCAN, the meta-GGA LAK and the GGA PBEsol, each self-consistent. A binding energy is the total energy with one core electron taken from one atom, less the ground state's, with the atoms held. The valence electrons relax about the hole. The hole is spherical and has no spin, and the other core electrons are frozen, so there are no multiplets, spin–orbit splittings, satellites or widths. The structures were relaxed beforehand in our DFT code's r²SCAN. The runs have the one k-point (¼, ¼, 0), 0.2 eV of Gaussian smearing and no spin. The electron goes to the Fermi level, so the cell stays neutral. The hole's periodic images are removed by this study's own model of a Gaussian charge between grounded plates, with the oxide's calculated optical permittivity. The metal's electrons screen the hole, partly on its own atom, whose gain is counted in the bands within about 1 eV of the Fermi level. Holes are made only in the metal and within about 5.5 Å of it, since in so small a cell a further one and its images can pull the oxide's conduction band down to the Fermi level. Each binding energy is calculated as a difference from the same line in a gas, and put on an absolute scale by the measured Al 2p at 79.33 eV in Al(C₅H₇O₂)₃ (as given in Schaaf, Lawrence Berkeley Laboratory preprint LBL-4176, 1975, on an old scale that is probably about 0.2 eV low). A shift uses no measured value. Against measurements, this study's HSE06 values (r²SCAN's at metals) were off on average by 0.32 eV (28.4%) in 55 shifts of atoms at interfaces or defects (with the right sign in 50 of the 51 of 0.3 eV or more), 0.33 eV (12.1%) in 16 shifts between layers (with the right sign in 16 of the 16 of 0.3 eV or more) and 0.42 eV (42% of a typical shift of 1 eV) in 38 lines counted from another element's or from a metal's Fermi level. Our marks are 25% with nine right signs in ten for each of the first two groups, and 0.5 eV for the third. By those, the first misses. Without GeO₂'s values, whose miss led us to change Ge's PAW file, the first group was 0.29 eV (26.6%) off, and the first misses. 49 more measured values have no calculated one. A measured peak's assignment to a bonding is itself often inferred, and some were measured on another shell, as Ga's and Ge's 3d. As a test of the frozen core, HSE06's shifts between gas molecules were set against all-electron ΔSCF in PySCF: Al 2p was, on average over 2 shifts, 0.15 eV (12%) off. Each value is one atom's, in one small model, and atoms of one bonding differ by a few tenths of an eV in a glass. The core is frozen but for the hole."], "members": [{"member": "Al76 in a stack of amorphous Al₂O₃ between Pt(111) electrodes, 2.1 Å into the amorphous Al₂O₃ from the electrode's outer plane at interface 1", "note": "In r²SCAN this glass's bands lie about 0.5 eV lower in its middle than near its faces, which a charged defect feels. At a gate the oxide's mean line has the screening of up to three holes, which the metal screens unevenly, so it's uncertain by a few tenths of an eV.", "r²SCAN": -1.04, "LAK": -1.11, "PBEsol": -0.9}, {"member": "Al94 in a stack of amorphous Al₂O₃ between Pt(111) electrodes, 2.3 Å into the amorphous Al₂O₃ from the electrode's outer plane at interface 2", "note": "In r²SCAN this glass's bands lie about 0.5 eV lower in its middle than near its faces, which a charged defect feels. At a gate the oxide's mean line has the screening of up to three holes, which the metal screens unevenly, so it's uncertain by a few tenths of an eV.", "r²SCAN": -0.53, "LAK": -0.61, "PBEsol": -0.41}], "agreement": {"margin": 0.1, "all methods": {"on_each_member's_sign": {"agree": 2, "disagree": 0}, "on_each_pair's_order": {"agree": 1, "disagree": 0}}, "LAK against r²SCAN": {"on_each_member's_sign": {"agree": 2, "disagree": 0}, "on_each_pair's_order": {"agree": 1, "disagree": 0}, "mean_difference": -0.075, "mean_absolute_difference_as_percent_of_the_mean_size": 9.6, "mean_absolute_difference_in_changes_between_members_as_percent_of_their_mean_size": 2.0}, "PBEsol against r²SCAN": {"on_each_member's_sign": {"agree": 2, "disagree": 0}, "on_each_pair's_order": {"agree": 1, "disagree": 0}, "mean_difference": 0.13, "mean_absolute_difference_as_percent_of_the_mean_size": 16.6, "mean_absolute_difference_in_changes_between_members_as_percent_of_their_mean_size": 3.9}}}]}